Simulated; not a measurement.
{"formula": "LiBeN", "space_group": "P2_1/c", "property": "phonon spectrum", "method": {"name": "harmonic phonons by finite displacements in r²SCAN", "program": "The DFT code for the forces and phonopy 4.13 for the interpolation, with our own scripts for the force constants and sums", "known_error": "In our tests of r²SCAN on insulators without moments, the highest optical frequency at Γ, without any longitudinal shift, was typically 1.3% from the measured one (91 crystals) and the entropy at 298 K 1.2% (62), with nine in ten within about 6 and 4%, but one soft polar mode was 30% too low."}, "notes": ["The force constants are from frozen waves at 10 distinct wavevectors, on a superlattice that is at least 11 Å across.", "The LO–TO splitting is from Born charges and ε∞ found by perturbation theory with r²SCAN.", "The optical frequencies at Γ are without the shift of the longitudinal modes.", "The sums over the modes are given whether or not the crystal survives to each temperature, and leave out anharmonicity and thermal expansion.", "An instability between the calculated wavevectors could be missed, as could a weak one to a uniform strain.", "The Debye temperature is that of a Debye spectrum with the same mean frequency, and can lie far from the usual one, which rests on the sound waves.", "The dispersion's lines are in the reciprocal axes of the conventional cell, and run from Γ up to the wave that doubles the primitive cell. A point with * is interpolated, which is least sure for the lowest branches, and can make a real mode imaginary. At ζ = 0 the longitudinal modes have their shift for that direction.", "Wavevectors q are in the reciprocal axes of the conventional cell.", "The remaining notes are on the crystal's structure and ground state.", "The gap in r²SCAN is typically 20 to 30% too narrow, by our tests."], "caution": "The crystal's structure or ground state is in some doubt; see the notes after the results.", "values": {"has_imaginary_modes": false, "highest_frequency_cm-1": 1145, "optical_frequencies_at_gamma_cm-1": [284, 298, 299, 304, 320, 325, 358, 385, 414, 430, 431, 432, 442, 458, 479, 509, 576, 579, 580, 614, 626, 637, 645, 698, 703, 720, 825, 841, 903, 913, 921, 1024, 1040], "highest_longitudinal_frequency_at_gamma_cm-1": 1145, "frequencies_at_zone_boundary_cm-1": {"q = (1/2, 0, 0)": [159, 160, 265, 283, 294, 299, 314, 314, 319, 380, 393, 395, 411, 416, 435, 464, 465, 486, 492, 537, 583, 593, 611, 629, 659, 659, 692, 706, 710, 816, 831, 910, 923, 935, 1023, 1060], "q = (0, 1/2, 0)": [164, 164, 226, 226, 307, 307, 317, 317, 366, 366, 400, 400, 433, 433, 440, 440, 447, 447, 532, 532, 545, 545, 589, 589, 654, 654, 718, 718, 767, 767, 906, 906, 1002, 1002, 1030, 1030], "q = (1/2, 1/2, 1/2)": [182, 182, 275, 275, 299, 299, 320, 320, 360, 360, 397, 397, 414, 414, 455, 455, 491, 491, 492, 492, 525, 525, 597, 597, 690, 690, 707, 707, 730, 730, 878, 878, 948, 948, 1089, 1089], "q = (0, 0, 1/2)": [183, 183, 249, 249, 299, 299, 364, 364, 379, 379, 406, 406, 436, 436, 446, 446, 476, 476, 517, 517, 557, 557, 591, 591, 646, 646, 698, 698, 724, 724, 888, 888, 992, 992, 1062, 1062], "q = (1/2, 0, 1/2)": [193, 193, 252, 252, 303, 303, 322, 322, 353, 353, 413, 413, 426, 426, 456, 456, 475, 475, 497, 497, 562, 562, 592, 592, 657, 657, 708, 708, 730, 730, 881, 881, 972, 972, 1080, 1080], "q = (1/2, 1/2, 0)": [200, 200, 257, 257, 315, 315, 345, 345, 364, 364, 399, 399, 422, 422, 449, 449, 458, 458, 508, 508, 537, 537, 540, 540, 668, 668, 705, 705, 777, 777, 922, 922, 974, 974, 1011, 1011], "q = (0, 1/2, 1/2)": [255, 255, 260, 260, 296, 296, 316, 316, 383, 383, 412, 412, 424, 424, 466, 466, 488, 488, 490, 490, 563, 563, 564, 564, 648, 648, 698, 698, 731, 731, 888, 888, 950, 950, 1095, 1095]}, "dispersion_cm-1": {"(ζ, 0, 0)": {"ζ = 0": [0, 0, 0, 284, 298, 299, 304, 324, 325, 358, 385, 414, 430, 432, 432, 458, 479, 509, 521, 579, 580, 586, 614, 626, 637, 698, 701, 703, 720, 825, 841, 913, 921, 942, 1024, 1040], "ζ = 1/4*": [112, 115, 173, 270, 300, 311, 314, 335, 337, 358, 370, 398, 422, 428, 445, 456, 484, 491, 492, 581, 583, 589, 606, 615, 642, 685, 698, 706, 714, 817, 838, 918, 927, 929, 1024, 1049], "ζ = 1/2": [159, 160, 265, 283, 294, 299, 314, 314, 319, 380, 393, 395, 411, 416, 435, 464, 465, 486, 492, 537, 583, 593, 611, 629, 659, 659, 692, 706, 710, 816, 831, 910, 923, 935, 1023, 1060]}, "(0, ζ, 0)": {"ζ = 0": [0, 0, 0, 295, 298, 299, 310, 320, 325, 358, 385, 414, 430, 431, 432, 442, 479, 509, 510, 576, 579, 584, 614, 626, 637, 645, 703, 718, 720, 825, 868, 903, 921, 1024, 1040, 1066], "ζ = 1/4*": [89, 133, 142, 256, 287, 298, 328, 330, 337, 375, 396, 403, 416, 430, 434, 440, 471, 488, 523, 553, 555, 588, 589, 615, 630, 654, 707, 722, 745, 788, 880, 916, 957, 1016, 1034, 1054], "ζ = 1/2": [164, 164, 226, 226, 307, 307, 317, 317, 366, 366, 400, 400, 433, 433, 440, 440, 447, 447, 532, 532, 545, 545, 589, 589, 654, 654, 718, 718, 767, 767, 906, 906, 1002, 1002, 1030, 1030]}, "(0, 0, ζ)": {"ζ = 0": [0, 0, 0, 284, 298, 299, 304, 325, 335, 358, 385, 414, 430, 431, 432, 458, 479, 509, 524, 577, 579, 580, 614, 626, 637, 656, 698, 703, 720, 825, 841, 904, 913, 1024, 1040, 1098], "ζ = 1/4*": [108, 111, 201, 271, 301, 303, 332, 340, 352, 360, 392, 396, 421, 437, 441, 466, 488, 495, 517, 554, 556, 580, 586, 635, 651, 661, 670, 706, 715, 754, 896, 898, 931, 1018, 1048, 1085], "ζ = 1/2": [183, 183, 249, 249, 299, 299, 364, 364, 379, 379, 406, 406, 436, 436, 446, 446, 476, 476, 517, 517, 557, 557, 591, 591, 646, 646, 698, 698, 724, 724, 888, 888, 992, 992, 1062, 1062]}}, "density_of_states": {"bin_width_cm-1": 100, "percent_of_modes": [0, 4, 9, 18, 20, 13, 9, 10, 3, 8, 5, 0]}, "mean_frequency_cm-1": 547, "mean_frequency_by_element_cm-1": {"Li": 419, "Be": 672, "N": 551}, "debye_temperature_of_the_mean_frequency_K": 1050, "widest_gap_cm-1": 0, "zero_point_energy_meV_per_atom": 101.8, "vibrational_free_energy_meV_per_atom": {"50 K": 102, "100 K": 102, "200 K": 99, "298 K": 91, "600 K": 39, "1000 K": -81}, "vibrational_entropy_J_per_K_mol_atoms": {"50 K": 0.1, "100 K": 1.0, "200 K": 5.1, "298 K": 9.9, "600 K": 22.8, "1000 K": 34.3}, "isochoric_heat_capacity_J_per_K_mol_atoms": {"50 K": 0.4, "100 K": 2.8, "200 K": 9.7, "298 K": 14.7, "600 K": 21.3, "1000 K": 23.5}, "isochoric_specific_heat_at_298_K_J_per_g_K": 1.48, "mean_on_site_force_constant_N_per_m": {"Li": 78, "Be": 274, "N": 304}, "rms_displacement_along_one_axis_at_298_K_Å": {"Li": 0.101, "Be": 0.076, "N": 0.073}, "rms_displacement_along_one_axis_at_0_K_Å": {"Li": 0.08, "Be": 0.06, "N": 0.054}, "rms_displacement_by_axis_at_298_K_Å": {"Li": {"a": 0.1, "b": 0.102, "c": 0.104}, "Be": {"a": 0.08, "b": 0.074, "c": 0.064}, "N": {"a": 0.079, "b": 0.07, "c": 0.061}}}, "structure": {"cell": {"a": 4.518, "b": 4.722, "c": 5.777, "beta": 125.09}, "sites": [["Li", "4e", 0.1763, 0.042, 0.4119], ["Be", "4e", 0.4189, 0.6073, 0.6071], ["N", "4e", 0.3482, 0.6958, 0.3001]], "relaxed_in": "r²SCAN", "starting_structure": "a measured one from the Crystallography Open Database"}, "ground_state": {"method": "r²SCAN", "program": "dft", "energy_above_hull_meV_per_atom": 0, "magnetic_order": "none"}, "notes_on_the_results": {"notes": ["The zone's boundary is listed only where a wave doubles the cell. The softest mode there has 59% of its kinetic energy on N and 36% on Be, and moves the atoms mostly along c.", "The spectrum has no gap wider than 6 cm⁻¹.", "The remaining notes are on the crystal's structure and ground state.", "Only estimates put some other structures of this formula higher, so one may still be lower. They rest partly on a stored DFT result in the DFT code's r²SCAN+rVV10, shifted by a fit to the scale of the DFT code's r²SCAN, and partly on structures that a learned potential relaxed, and DFT didn't."]}, "run_times": {"this_property": ["r²SCAN single point, 19 runs (12 atoms, 192 k-points): 8 to 14 s each on 4 vCPUs (AMD EPYC), summing to 3.5 min.", "r²SCAN single point, 99 runs: from 6 s (24 atoms, 96 k-points) to 15 s (48 atoms, 48 k-points) on 16 vCPUs (AMD EPYC), summing to 15 min.", "r²SCAN DFPT permittivity and Born charges with their ground state (12 atoms, 90 k-points, further k-points of its own for the field's response): 8 s on 4 vCPUs (AMD EPYC).", "phonopy, phonon spectrum and thermal properties from given force constants (12 atoms): 4 s on 4 vCPUs (AMD EPYC).", "phonopy, phonon density of states from given force constants (12 atoms): 4 s on 4 vCPUs (AMD EPYC).", "phonopy, phonon dispersion from given force constants (12 atoms): 2 s on 4 vCPUs (AMD EPYC).", "Together these used 4.4 vCPU-hours."]}}